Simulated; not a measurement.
{"material": "Cr₃Si on CdZnTe₂(001)", "family": "semiconductors under one contact", "design": {"semiconductor": "CdZnTe2", "face": "(001)", "contact": "Cr3Si"}, "name": "Cr₃Si on CdZnTe₂(001)", "semiconductor": "CdZnTe2", "semiconductor_face": "(001)", "contact": "Cr3Si", "contact_structure": "A15", "contact_space_group": "Pm-3n", "spin": "none, so any magnetic order is left out", "terminating_element": null, "segregated_element": null, "method": "Periodic cells of alternating semiconductor and contact, each with two interfaces and its own orientation of the contact, which takes the strain. The learned potential PET-MAD chose each cell's endings and arrangement. Our DFT code then relaxed all but the semiconductor's middle in r²SCAN (PAW, 480 eV). A barrier joins r²SCAN's Fermi level to the bulk's HSE06 band edges through the electrostatic potential in that middle, with spin–orbit coupling in the valence edge. It and the interface energy are means of the cell's two interfaces. The interface energy is against the bulk semiconductor and the strained contact, whose strain energy is the learned potential's, at the chemical potentials given, which are in the middle of any range that is left free, and against the pure element for any added atoms. That with no reservoir has each cell at the potentials that favour it least, of those that the two crystals allow with the difference between the two mixed elements held as given. A relaxation has settled once its forces are under 0.12 eV/Å and the next step promises under 0.03 eV, or once they are under 0.35 eV/Å and two steps have gained under 0.03 eV.", "check_against_measurements": {"summary": "The calculated electron barriers were compared with 84 published values, for cleanly laid metals and a few silicides on 16 semiconductors, and their difference between two semiconductors under one contact was 0.42 eV off (root mean square), or 0.38 eV without two partly finished cases. Diamond, SiC, GaN and ZnO were then set aside, as their barriers had been 0.6 to 1.2 eV off in separate checks of changing the contact, and on the other eleven it was 0.30 eV off, against 0.58 eV for predicting none, with barriers that were 0.16 eV too low on average, and nearly 0.4 eV on ZnS, ZnTe and CdTe. The difference between two contacts on one III–V crystal was worse than predicting none, and so was that between two nitrides or other such compounds on Si or Ge. On Ge, counting a later comparison, six of the seven contacts that were calculated under 0.35 eV measure 0.49 to 0.60. The ordered alloys, InAs, GaSb, AlSb, AlP, BP, BAs, BeTe, CdSe, the polar faces of CdS, compound contacts on any of these but Si and Ge, hole barriers, interface energies and the effect of changing the face are unchecked.", "properties": {"electron barrier": {"bar": "missed, with an error in a change of 0.42 eV, against a bar of 0.40 and 1.50 for predicting no change, once two partly finished cases are counted", "least_change_taken_as_resolved": "0.45 eV"}}, "failed": {"a barrier's change between two contacts on one III–V crystal": "an error in a change of 0.22 eV, against a bar of 0.40 and 0.17 for predicting no change", "a barrier's change between two nitrides or other such compounds on Si or Ge": "an error in a change of 0.36 eV, against a bar of 0.40 and 0.26 for predicting no change"}}, "notes": ["with one cell, the barrier is that of the arrangement found, and another search could give a different one", "every interface is clean and at 0 K; the search lets the outer 3 to 4 Å of each crystal mix, which for a reactive metal can take up most or all of the contact, as that may be only 11 Å thick", "the search is short and can miss the lowest arrangement, and the barriers have no image lowering or band bending", "the k-mesh is shifted to leave out the zone's centre, so states at a band's very edge aren't sampled; a negative barrier means that the Fermi level lies in the band, and its size is rough", "VASP supplied the band edges' small steps from the k-mesh to the true extrema, and the spin–orbit shift", "the two mixed elements' chemical potentials differ as the energies of formation of CdTe and ZnTe do, or as nearly as the contact allows", "CdZnTe₂ is an ordered crystal, which stands for the alloy with equal parts", "a parent compound's calculated gap is 0.2 to 0.4 eV too narrow, so this crystal's is probably narrower than the real alloy's"], "caution": "Some of these results are doubtful; see the notes after them.", "electron_barrier_eV": 0.88, "hole_barrier_eV": 0.59, "hse06_band_gap_eV": 1.48, "interface_energy_J_per_m2": 1.73, "interface_energy_with_no_reservoir_J_per_m2": 2.05, "values_are": "means over the cells", "cells_without_a_result": 0, "barrier_standard_error_eV": 0.14, "barrier_standard_error_is": "from the 0.14 eV by which such a contact's cells usually scatter", "chemical_potentials_against_the_elements_eV": {"Cd": -0.56, "Zn": -0.56, "Te": -0.56, "Cr": -0.23, "Si": -0.7}, "cells": [{"contact_face": "(100)", "contact_strains_percent": [-0.3, -0.3], "area_angstrom2": 39.9, "formula": "Cd8Cr34Si12Te18Zn8", "electron_barrier_eV": 0.88, "hole_barrier_eV": 0.59, "interface_energy_J_per_m2": 1.73, "k_mesh": [4, 4, 1], "largest_force_eV_per_angstrom": 0.089, "relaxation_settled": true, "thickest_mixed_layer_angstrom": 0.0, "contact_atoms": 46, "contact_atoms_over_3.6_angstrom_from_the_semiconductors": 38, "structure_from_the_learned_potential": {"lattice_angstrom": [[4.468, 4.468, 0.0], [-4.468, 4.468, 0.0], [-2.214, -2.247, 41.039]], "species": ["Cr", "Cr", "Cr", "Cr", "Si", "Si", "Cr", "Cr", "Cr", "Cr", "Cr", "Cr", "Si", "Si", "Te", "Te", "Cd", "Cd", "Te", "Te", "Zn", "Zn", "Te", "Te", "Cd", "Cd", "Te", "Te", "Zn", "Zn", "Te", "Te", "Cd", "Cd", "Te", "Te", "Zn", "Zn", "Te", "Te", "Cd", "Cd", "Te", "Te", "Zn", "Zn", "Te", "Te", "Si", "Si", "Cr", "Cr", "Cr", "Cr", "Cr", "Cr", "Si", "Si", "Cr", "Cr", "Cr", "Cr", "Cr", "Cr", "Si", "Si", "Cr", "Cr", "Cr", "Cr", "Cr", "Cr", "Si", "Si", "Cr", "Cr", "Cr", "Cr", "Cr", "Cr"], "cartesian_positions_angstrom": [[-0.016, 5.611, -17.167], [-0.016, 1.143, -17.167], [-0.016, 7.828, -17.167], [-0.016, 3.36, -17.167], [-2.25, 4.487, -17.158], [2.218, 4.487, -17.158], [2.218, 6.72, -15.922], [-2.25, 6.72, -15.922], [-1.052, 4.485, -15.038], [3.416, 4.485, -15.038], [1.021, 4.484, -15.036], [-3.446, 4.484, -15.036], [-0.017, 6.718, -14.947], [-0.017, 2.25, -14.947], [2.223, 4.471, -12.696], [-2.245, 4.471, -12.696], [-2.228, 2.238, -11.042], [-2.228, 6.706, -11.042], [0.003, 2.232, -9.303], [0.003, 6.7, -9.303], [0.001, -0.001, -7.834], [0.001, 4.466, -7.835], [2.234, 4.468, -6.376], [-2.234, 4.468, -6.376], [2.234, 2.234, -4.653], [2.234, 6.702, -4.653], [0.0, 6.702, -2.929], [0.0, 2.234, -2.929], [0.0, 0.0, -1.464], [0.0, 4.468, -1.464], [2.234, 4.468, 0.0], [-2.234, 4.468, 0.0], [2.234, 2.234, 1.724], [2.234, 6.702, 1.724], [0.0, 6.702, 3.447], [0.0, 2.234, 3.447], [0.0, 0.0, 4.912], [0.0, 4.468, 4.912], [2.234, 4.468, 6.376], [-2.234, 4.468, 6.376], [2.242, 2.234, 8.097], [2.242, 6.702, 8.097], [0.006, 2.227, 9.825], [0.006, 6.696, 9.825], [0.004, 4.46, 11.309], [0.004, 8.928, 11.309], [2.238, 4.463, 12.72], [-2.23, 4.463, 12.72], [0.003, 2.24, 14.98], [0.003, 6.708, 14.98], [2.236, 5.664, 15.08], [-2.232, 5.664, 15.08], [2.238, 3.278, 15.083], [-2.23, 3.278, 15.083], [0.007, 4.474, 15.96], [0.007, 0.006, 15.96], [2.238, 4.474, 17.2], [-2.23, 4.474, 17.2], [-1.107, 2.238, 17.204], [-1.107, 6.706, 17.204], [1.111, 2.239, 17.206], [1.111, 6.707, 17.205], [0.003, 4.473, 18.255], [0.003, 0.005, 18.255], [0.003, 2.24, 19.421], [0.003, 6.707, 19.421], [2.237, 5.59, 19.424], [-2.231, 5.59, 19.424], [2.236, 3.356, 19.425], [-2.231, 3.356, 19.425], [0.004, 4.471, 20.536], [0.004, 0.003, 20.536], [2.237, 4.473, 21.655], [-2.23, 4.473, 21.656], [1.119, 2.238, 21.654], [1.119, 6.706, 21.654], [-1.113, 6.706, 21.655], [-1.113, 2.238, 21.655], [0.003, 4.473, 22.824], [0.003, 0.005, 22.824]]}, "structure_relaxed_in_r2scan": {"lattice_angstrom": [[4.468, 4.468, 0.0], [-4.468, 4.468, 0.0], [-2.223, -2.241, 41.184]], "species": ["Cr", "Cr", "Cr", "Cr", "Si", "Si", "Cr", "Cr", "Cr", "Cr", "Cr", "Cr", "Si", "Si", "Te", "Te", "Cd", "Cd", "Te", "Te", "Zn", "Zn", "Te", "Te", "Cd", "Cd", "Te", "Te", "Zn", "Zn", "Te", "Te", "Cd", "Cd", "Te", "Te", "Zn", "Zn", "Te", "Te", "Cd", "Cd", "Te", "Te", "Zn", "Zn", "Te", "Te", "Si", "Si", "Cr", "Cr", "Cr", "Cr", "Cr", "Cr", "Si", "Si", "Cr", "Cr", "Cr", "Cr", "Cr", "Cr", "Si", "Si", "Cr", "Cr", "Cr", "Cr", "Cr", "Cr", "Si", "Si", "Cr", "Cr", "Cr", "Cr", "Cr", "Cr"], "cartesian_positions_angstrom": [[-0.009, 5.603, -17.29], [-0.009, 1.135, -17.29], [-0.009, 7.817, -17.29], [-0.009, 3.349, -17.29], [-2.243, 4.476, -17.202], [2.225, 4.476, -17.202], [2.225, 6.71, -15.992], [-2.243, 6.71, -15.992], [-0.969, 4.475, -15.051], [3.499, 4.475, -15.051], [0.951, 4.476, -15.05], [-3.517, 4.476, -15.05], [-0.009, 6.709, -15.051], [-0.009, 2.242, -15.051], [2.225, 4.473, -12.718], [-2.243, 4.473, -12.718], [-2.232, 2.239, -11.024], [-2.232, 6.707, -11.024], [0.0, 2.236, -9.294], [0.0, 6.704, -9.294], [-0.0, 0.002, -7.831], [-0.0, 4.47, -7.831], [2.234, 4.468, -6.376], [-2.234, 4.468, -6.376], [2.234, 2.234, -4.653], [2.234, 6.702, -4.653], [0.0, 6.702, -2.929], [0.0, 2.234, -2.929], [0.0, 0.0, -1.464], [0.0, 4.468, -1.464], [2.234, 4.468, 0.0], [-2.234, 4.468, 0.0], [2.234, 2.234, 1.724], [2.234, 6.702, 1.724], [0.0, 6.702, 3.447], [0.0, 2.234, 3.447], [0.0, 0.0, 4.912], [0.0, 4.468, 4.912], [2.234, 4.468, 6.376], [-2.234, 4.468, 6.376], [2.235, 2.234, 8.094], [2.235, 6.702, 8.094], [0.001, 2.234, 9.816], [0.001, 6.702, 9.816], [0.002, 4.468, 11.284], [0.002, 8.935, 11.284], [2.236, 4.469, 12.71], [-2.232, 4.469, 12.71], [0.002, 2.235, 15.04], [0.002, 6.703, 15.04], [2.236, 5.739, 15.05], [-2.232, 5.739, 15.05], [2.236, 3.2, 15.051], [-2.232, 3.2, 15.051], [0.002, 4.469, 15.986], [0.002, 0.001, 15.986], [2.236, 4.469, 17.201], [-2.232, 4.469, 17.201], [-1.103, 2.235, 17.284], [-1.103, 6.703, 17.284], [1.107, 2.235, 17.283], [1.107, 6.703, 17.283], [0.002, 4.469, 18.279], [0.002, 0.001, 18.279], [0.002, 2.235, 19.474], [0.002, 6.703, 19.474], [2.236, 5.558, 19.473], [-2.231, 5.558, 19.473], [2.236, 3.38, 19.473], [-2.231, 3.38, 19.473], [0.002, 4.469, 20.588], [0.002, 0.002, 20.588], [2.236, 4.469, 21.704], [-2.232, 4.469, 21.704], [1.09, 2.235, 21.705], [1.09, 6.703, 21.705], [-1.085, 6.703, 21.704], [-1.085, 2.235, 21.704], [0.002, 4.469, 22.9], [0.002, 0.001, 22.9]]}}], "notes_on_the_results": {"notes": ["in cell 1 the two interfaces together are rich in the semiconductor's anions, as the search could choose among a face's endings and add atoms; a real contact with fewer to draw on could have another barrier", "the search could add or remove atoms at the chemical potentials given, as if from a reservoir, and the interface energy includes what that gained; had the two crystals been their only source, with pure elements left over or the alloy's proportions shifted, the same cells would give 2.05 J/m², or less if those elements reacted in turn", "along (001) this ordered alloy is a stack of pure planes, and the search tried only three of each face's four endings, so which parent compound's layer meets the contact, and a surplus of up to a plane, may come from that limit or from only a slight preference"]}, "run_times": ["structure search with the learned potential PET-MAD (80 atoms): 535 s on 16 vCPUs (Intel Xeon).", "r²SCAN relaxation in our DFT code (80 atoms): 106 s on 16 vCPUs (Intel Xeon).", "r²SCAN single point in our DFT code (80 atoms): 216 s on 16 vCPUs (AMD EPYC)."]}